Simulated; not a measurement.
{"material": "TiCu₂Al on 4H-SiC(0001)", "family": "contacts to silicon carbide", "design": {"semiconductor": "4H-SiC", "face": "(0001)", "contact": "TiCu2Al"}, "name": "TiCu₂Al on 4H-SiC(0001)", "semiconductor": "4H-SiC", "semiconductor_face": "(0001)", "contact": "TiCu2Al", "contact_structure": "relaxed from COD 1541231", "contact_space_group": "Fm-3m", "spin": "none, so any magnetic order is left out", "terminating_element": null, "segregated_element": null, "method": "Periodic cells of alternating semiconductor and contact, each with two interfaces and its own orientation of the contact, which takes the strain. The learned potential PET-MAD chose each cell's endings and arrangement. Our DFT code then relaxed all but the semiconductor's middle in r²SCAN (PAW, 480 eV). A barrier joins r²SCAN's Fermi level to the bulk's HSE06 band edges through the electrostatic potential in that middle, with spin–orbit coupling in the valence edge. It is the named face's, and the interface energy is the mean of that face's and the opposite one's. The interface energy is against the bulk semiconductor and the strained contact, whose strain energy is the learned potential's, at the chemical potentials given, which are in the middle of any range that is left free, and against the pure element for any added atoms. That with no reservoir has each cell at the potentials that favour it least, of those that the two crystals allow. A relaxation has settled once its forces are under 0.12 eV/Å and the next step promises under 0.03 eV, or once they are under 0.35 eV/Å and two steps have gained under 0.03 eV.", "check_against_measurements": {"summary": "This method failed its comparison with measurements on such contacts. Against 8 published barriers of cleanly laid or reacted contacts on bare 6H-SiC, it was 0.39 eV off (root mean square), and 0.18 eV too high on average. Seven more, on oxygen-covered 3C-SiC, were 0.71 eV too low. Over all 15, the difference between two contacts was 0.51 eV off, which is worse than the 0.41 eV of predicting none, and had the right sign in only 12 of 23 pairs that differ by 0.2 eV or more. Most compounds, and interface energies, are unchecked. The calculated gaps are 0.11 to 0.14 eV under the measured ones in Hara's thesis (Kyoto University). So these values are this method's, and aren't known to be a real contact's.", "properties": {}}, "notes": ["with one cell, the barrier is that of the arrangement found, and another search could give a different one", "on this polar face the barrier is rough, as the potential's slope in the semiconductor's middle is followed in a straight line to the face", "every interface is clean and at 0 K; the search lets the outer 3 to 4 Å of each crystal mix, which for a reactive metal can take up most or all of the contact, as that may be only 11 Å thick", "the search is short and can miss the lowest arrangement, and the barriers have no image lowering or band bending", "the k-mesh is shifted to leave out the zone's centre, so states at a band's very edge aren't sampled; a negative barrier means that the Fermi level lies in the band, and its size is rough", "VASP supplied the band edges' small steps from the k-mesh to the true extrema, and the spin–orbit shift", "the search could add or remove outer atoms, so the element that meets the contact needn't be the one that usually ends this face"], "electron_barrier_eV": 1.29, "hole_barrier_eV": 1.85, "hse06_band_gap_eV": 3.14, "interface_energy_J_per_m2": 1.83, "interface_energy_with_no_reservoir_J_per_m2": 2.43, "values_are": "means over the cells", "cells_without_a_result": 0, "barrier_standard_error_eV": 0.27, "barrier_standard_error_is": "from the 0.27 eV by which such a contact's cells usually scatter", "chemical_potentials_against_the_elements_eV": {"Si": -0.36, "C": -0.36, "Ti": -0.46, "Cu": -0.23, "Al": -0.46}, "cells": [{"contact_face": "(111)", "contact_strains_percent": [-3.8, -3.8], "area_angstrom2": 57.4, "formula": "C56Al13Cu26Si63Ti15", "electron_barrier_eV": 1.29, "hole_barrier_eV": 1.85, "interface_energy_J_per_m2": 1.83, "rough_electron_barrier_at_the_opposite_face_eV": 1.32, "k_mesh": [4, 4, 1], "largest_force_eV_per_angstrom": 0.095, "relaxation_settled": true, "thickest_mixed_layer_angstrom": 1.2, "contact_atoms": 54, "contact_atoms_over_3.6_angstrom_from_the_semiconductors": 35, "structure_from_the_learned_potential": {"lattice_angstrom": [[-1.538, 7.991, 0.0], [-6.152, -5.327, 0.0], [-1.547, 0.846, 34.62]], "species": ["Al", "Al", "Al", "Al", "Cu", "Cu", "Cu", "Cu", "Ti", "Ti", "Ti", "Ti", "Si", "Cu", "Cu", "Si", "Al", "Si", "Si", "Si", "Si", "Si", "C", "C", "C", "C", "C", "C", "C", "Si", "Si", "Si", "Si", "Si", "Si", "Si", "C", "C", "C", "C", "C", "C", "C", "Si", "Si", "Si", "Si", "Si", "Si", "Si", "C", "C", "C", "C", "C", "C", "C", "Si", "Si", "Si", "Si", "Si", "Si", "Si", "C", "C", "C", "C", "C", "C", "C", "Si", "Si", "Si", "Si", "Si", "Si", "Si", "C", "C", "C", "C", "C", "C", "C", "Si", "Si", "Si", "Si", "Si", "Si", "Si", "C", "C", "C", "C", "C", "C", "C", "Si", "Si", "Si", "Si", "Si", "Si", "Si", "C", "C", "C", "C", "C", "C", "C", "Si", "Si", "Si", "Si", "Si", "Si", "Si", "C", "C", "C", "C", "C", "C", "C", "Si", "Si", "Si", "Si", "Si", "Si", "Si", "Ti", "Ti", "Ti", "Cu", "Cu", "Cu", "Cu", "Al", "Al", "Al", "Al", "Cu", "Cu", "Cu", "Cu", "Ti", "Ti", "Ti", "Ti", "Cu", "Cu", "Cu", "Cu", "Al", "Al", "Al", "Al", "Cu", "Cu", "Cu", "Cu", "Ti", "Ti", "Ti", "Ti", "Cu", "Cu", "Cu", "Cu"], "cartesian_positions_angstrom": [[-4.652, 1.819, -13.782], [-1.546, 4.486, -13.755], [-0.686, 0.551, -13.63], [-3.817, -2.251, -13.578], [-5.344, -0.441, -13.106], [-3.049, 6.396, -12.935], [-2.363, 2.19, -12.908], [-6.09, 3.563, -12.593], [-3.249, 0.002, -11.753], [-6.508, -2.181, -11.641], [-6.934, 0.826, -11.624], [-3.249, 4.262, -11.584], [-4.685, 2.092, -11.205], [-0.688, 0.513, -11.113], [-3.87, -2.373, -11.027], [-1.621, -1.284, -9.965], [-2.492, 1.95, -9.931], [-4.966, -0.698, -9.867], [-1.509, 4.495, -9.736], [-5.665, -3.46, -9.654], [-6.484, 2.194, -9.62], [-4.734, 4.01, -9.598], [-1.555, -0.957, -7.99], [-4.669, -0.853, -7.95], [-3.018, 1.791, -7.936], [-1.536, 4.444, -7.849], [-6.098, -3.524, -7.809], [-6.201, 1.809, -7.806], [-4.612, 4.378, -7.778], [-4.592, 0.925, -7.321], [-1.524, 0.861, -7.318], [-3.105, -1.783, -7.316], [-1.567, 6.208, -7.227], [-3.048, 3.519, -7.217], [-6.153, -1.753, -7.215], [-6.155, 3.552, -7.118], [-1.53, 0.872, -5.392], [-3.064, 3.544, -5.335], [-6.15, -1.766, -5.337], [-1.551, 6.213, -5.344], [-3.086, -1.772, -5.393], [-4.608, 0.896, -5.392], [-6.152, 3.552, -5.278], [-6.161, -3.551, -4.715], [-1.539, 4.44, -4.71], [-4.609, -0.878, -4.734], [-6.149, 1.766, -4.717], [-1.548, -0.888, -4.733], [-3.069, 1.765, -4.736], [-4.605, 4.445, -4.717], [-6.152, -3.552, -2.836], [-1.538, 4.44, -2.836], [-4.614, -0.888, -2.836], [-6.152, 1.776, -2.836], [-1.538, -0.888, -2.836], [-3.076, 1.776, -2.836], [-4.614, 4.44, -2.836], [-4.614, -2.664, -2.205], [-6.152, 0.0, -2.205], [-3.076, 0.0, -2.205], [-4.614, 2.664, -2.205], [0.0, 0.0, -2.205], [-1.538, 2.664, -2.205], [-3.076, 5.327, -2.205], [-4.614, -2.664, -0.312], [-6.152, 0.0, -0.312], [-3.076, 0.0, -0.312], [-4.614, 2.664, -0.312], [0.0, 0.0, -0.312], [-1.538, 2.664, -0.312], [-3.076, 5.327, -0.312], [-6.152, -3.552, 0.312], [-1.538, 4.44, 0.312], [-4.614, -0.888, 0.312], [-6.152, 1.776, 0.312], [-1.538, -0.888, 0.312], [-3.076, 1.776, 0.312], [-4.614, 4.44, 0.312], [-6.152, -3.552, 2.199], [-1.538, 4.44, 2.199], [-4.614, -0.888, 2.199], [-6.152, 1.776, 2.199], [-1.538, -0.888, 2.199], [-3.076, 1.776, 2.199], [-4.614, 4.44, 2.199], [-1.538, 0.888, 2.83], [-3.076, 3.552, 2.83], [-6.152, -1.776, 2.83], [-1.538, 6.215, 2.83], [-3.076, -1.776, 2.83], [-4.614, 0.888, 2.83], [-6.152, 3.552, 2.83], [-1.534, 0.894, 4.728], [-3.077, 3.552, 4.725], [-6.148, -1.779, 4.728], [-1.536, 6.216, 4.725], [-3.075, -1.772, 4.725], [-4.613, 0.889, 4.736], [-6.157, 3.553, 4.728], [-6.151, -3.55, 5.367], [-1.533, 4.435, 5.339], [-4.613, -0.891, 5.353], [-6.155, 1.78, 5.353], [-1.535, -0.88, 5.339], [-3.071, 1.779, 5.353], [-4.62, 4.44, 5.339], [-4.622, 4.436, 7.222], [-1.537, -0.876, 7.223], [-1.528, 4.436, 7.223], [-3.066, 1.78, 7.249], [-4.616, -0.895, 7.249], [-6.158, 1.785, 7.249], [-6.151, -3.55, 7.286], [-3.075, 5.329, 7.793], [-3.08, -0.002, 7.866], [-4.607, 2.664, 7.866], [-6.152, 0.008, 7.866], [-1.55, 7.983, 7.898], [-1.54, 2.682, 7.898], [-4.598, -2.667, 7.898], [-3.078, 5.33, 9.632], [-3.107, -0.024, 9.753], [-6.16, 0.041, 9.753], [-4.578, 2.653, 9.752], [-4.581, -2.681, 9.828], [-1.541, 2.705, 9.83], [-1.573, 7.972, 9.83], [-6.153, -3.55, 10.376], [-1.616, -0.965, 10.382], [-4.508, 4.414, 10.386], [-1.568, 4.549, 10.385], [-3.069, 1.733, 10.437], [-4.658, -0.872, 10.438], [-6.116, 1.807, 10.438], [-0.39, 0.049, 12.353], [-4.459, -3.027, 12.356], [-1.3, 2.984, 12.354], [-3.078, 5.328, 12.37], [-3.101, 1.216, 12.695], [-5.09, -0.588, 12.698], [-5.655, 2.036, 12.698], [-3.839, 3.278, 13.791], [-2.93, -0.971, 13.794], [-7.067, 0.364, 13.794], [-6.153, -3.548, 14.256], [-4.611, 0.888, 14.624], [-3.806, -3.052, 14.872], [-0.744, -0.498, 14.876], [-1.598, 3.56, 14.876], [-6.1, 2.658, 15.493], [-3.077, 5.326, 15.63], [-5.39, -1.287, 15.515], [-2.34, 1.301, 15.518], [-3.072, -0.912, 16.537], [-6.15, -3.554, 16.703], [-3.826, 3.117, 16.541], [-6.935, 0.466, 16.496], [-3.827, -3.104, 17.436], [-0.78, -0.456, 17.437], [-4.605, 0.884, 17.341], [-1.543, 3.567, 17.436], [-6.152, 2.682, 18.12], [-3.085, 5.327, 18.273], [-5.38, -1.357, 18.175], [-2.286, 1.334, 18.175], [-6.876, 0.454, 19.08], [-3.853, 3.066, 19.16], [-6.146, -3.548, 19.228], [-3.109, -0.861, 19.162], [-3.837, -3.118, 20.184], [-0.798, -0.448, 20.161], [-4.599, 0.871, 20.232], [-1.522, 3.584, 20.15]]}, "structure_relaxed_in_r2scan": {"lattice_angstrom": [[-1.538, 7.991, 0.0], [-6.152, -5.327, 0.0], [-1.546, 0.809, 34.631]], "species": ["Al", "Al", "Al", "Al", "Cu", "Cu", "Cu", "Cu", "Ti", "Ti", "Ti", "Ti", "Si", "Cu", "Cu", "Si", "Al", "Si", "Si", "Si", "Si", "Si", "C", "C", "C", "C", "C", "C", "C", "Si", "Si", "Si", "Si", "Si", "Si", "Si", "C", "C", "C", "C", "C", "C", "C", "Si", "Si", "Si", "Si", "Si", "Si", "Si", "C", "C", "C", "C", "C", "C", "C", "Si", "Si", "Si", "Si", "Si", "Si", "Si", "C", "C", "C", "C", "C", "C", "C", "Si", "Si", "Si", "Si", "Si", "Si", "Si", "C", "C", "C", "C", "C", "C", "C", "Si", "Si", "Si", "Si", "Si", "Si", "Si", "C", "C", "C", "C", "C", "C", "C", "Si", "Si", "Si", "Si", "Si", "Si", "Si", "C", "C", "C", "C", "C", "C", "C", "Si", "Si", "Si", "Si", "Si", "Si", "Si", "C", "C", "C", "C", "C", "C", "C", "Si", "Si", "Si", "Si", "Si", "Si", "Si", "Ti", "Ti", "Ti", "Cu", "Cu", "Cu", "Cu", "Al", "Al", "Al", "Al", "Cu", "Cu", "Cu", "Cu", "Ti", "Ti", "Ti", "Ti", "Cu", "Cu", "Cu", "Cu", "Al", "Al", "Al", "Al", "Cu", "Cu", "Cu", "Cu", "Ti", "Ti", "Ti", "Ti", "Cu", "Cu", "Cu", "Cu"], "cartesian_positions_angstrom": [[-4.649, 1.848, -13.76], [-1.553, 4.505, -13.747], [-0.686, 0.598, -13.649], [-3.82, -2.227, -13.571], [-5.359, -0.419, -13.114], [-3.022, 6.441, -12.907], [-2.373, 2.212, -12.873], [-6.091, 3.565, -12.594], [-3.294, 0.018, -11.697], [-6.482, -2.18, -11.64], [-6.93, 0.831, -11.599], [-3.264, 4.299, -11.595], [-4.682, 2.093, -11.173], [-0.685, 0.499, -11.104], [-3.86, -2.366, -10.992], [-1.638, -1.292, -9.986], [-2.501, 1.938, -9.929], [-4.984, -0.704, -9.865], [-1.512, 4.465, -9.736], [-5.685, -3.464, -9.651], [-6.463, 2.196, -9.608], [-4.732, 3.991, -9.595], [-1.55, -0.959, -8.001], [-4.67, -0.859, -7.947], [-3.021, 1.792, -7.932], [-1.533, 4.441, -7.855], [-6.099, -3.526, -7.81], [-6.196, 1.808, -7.798], [-4.61, 4.375, -7.782], [-4.591, 0.92, -7.318], [-1.528, 0.861, -7.321], [-3.1, -1.784, -7.321], [-1.565, 6.203, -7.236], [-3.044, 3.52, -7.221], [-6.153, -1.755, -7.216], [-6.153, 3.552, -7.12], [-1.529, 0.868, -5.387], [-3.063, 3.544, -5.332], [-6.152, -1.768, -5.332], [-1.55, 6.211, -5.343], [-3.086, -1.772, -5.391], [-4.608, 0.894, -5.386], [-6.151, 3.552, -5.276], [-6.16, -3.553, -4.718], [-1.538, 4.44, -4.715], [-4.611, -0.879, -4.737], [-6.15, 1.765, -4.722], [-1.546, -0.891, -4.736], [-3.069, 1.764, -4.739], [-4.604, 4.445, -4.722], [-6.152, -3.552, -2.836], [-1.538, 4.44, -2.836], [-4.614, -0.888, -2.836], [-6.152, 1.776, -2.836], [-1.538, -0.888, -2.836], [-3.076, 1.776, -2.836], [-4.614, 4.44, -2.836], [-4.614, -2.664, -2.205], [-6.152, 0.0, -2.205], [-3.076, 0.0, -2.205], [-4.614, 2.664, -2.205], [0.0, 0.0, -2.205], [-1.538, 2.664, -2.205], [-3.076, 5.327, -2.205], [-4.614, -2.664, -0.312], [-6.152, 0.0, -0.312], [-3.076, 0.0, -0.312], [-4.614, 2.664, -0.312], [0.0, 0.0, -0.312], [-1.538, 2.664, -0.312], [-3.076, 5.327, -0.312], [-6.152, -3.552, 0.312], [-1.538, 4.44, 0.312], [-4.614, -0.888, 0.312], [-6.152, 1.776, 0.312], [-1.538, -0.888, 0.312], [-3.076, 1.776, 0.312], [-4.614, 4.44, 0.312], [-6.152, -3.552, 2.199], [-1.538, 4.44, 2.199], [-4.614, -0.888, 2.199], [-6.152, 1.776, 2.199], [-1.538, -0.888, 2.199], [-3.076, 1.776, 2.199], [-4.614, 4.44, 2.199], [-1.538, 0.888, 2.83], [-3.076, 3.552, 2.83], [-6.152, -1.776, 2.83], [-1.538, 6.215, 2.83], [-3.076, -1.776, 2.83], [-4.614, 0.888, 2.83], [-6.152, 3.552, 2.83], [-1.536, 0.893, 4.723], [-3.078, 3.55, 4.722], [-6.148, -1.782, 4.723], [-1.537, 6.214, 4.722], [-3.077, -1.774, 4.722], [-4.614, 0.888, 4.734], [-6.158, 3.551, 4.723], [-6.152, -3.552, 5.364], [-1.533, 4.434, 5.337], [-4.615, -0.893, 5.355], [-6.156, 1.779, 5.354], [-1.536, -0.881, 5.337], [-3.071, 1.777, 5.354], [-4.621, 4.437, 5.337], [-4.622, 4.434, 7.216], [-1.54, -0.878, 7.217], [-1.529, 4.435, 7.216], [-3.066, 1.775, 7.246], [-4.619, -0.898, 7.247], [-6.158, 1.784, 7.246], [-6.152, -3.552, 7.279], [-3.076, 5.327, 7.79], [-3.083, -0.007, 7.871], [-4.605, 2.661, 7.868], [-6.154, 0.009, 7.87], [-1.552, 7.98, 7.896], [-1.54, 2.68, 7.896], [-4.598, -2.671, 7.896], [-3.075, 5.328, 9.634], [-3.102, -0.027, 9.752], [-6.16, 0.036, 9.751], [-4.578, 2.653, 9.748], [-4.579, -2.683, 9.823], [-1.54, 2.703, 9.822], [-1.572, 7.969, 9.823], [-6.152, -3.552, 10.367], [-1.622, -0.965, 10.387], [-4.502, 4.404, 10.381], [-1.562, 4.554, 10.384], [-3.076, 1.73, 10.448], [-4.655, -0.869, 10.454], [-6.112, 1.801, 10.45], [-0.301, 0.03, 12.308], [-4.486, -2.954, 12.297], [-1.369, 2.91, 12.294], [-3.071, 5.325, 12.437], [-3.095, 1.196, 12.694], [-5.106, -0.592, 12.702], [-5.631, 2.047, 12.692], [-3.834, 3.265, 13.83], [-2.943, -0.969, 13.82], [-7.056, 0.38, 13.816], [-6.155, -3.539, 14.246], [-4.606, 0.888, 14.632], [-3.815, -3.054, 14.851], [-0.747, -0.482, 14.848], [-1.587, 3.563, 14.847], [-6.111, 2.663, 15.5], [-3.076, 5.336, 15.634], [-5.376, -1.281, 15.528], [-2.335, 1.318, 15.527], [-3.077, -0.901, 16.548], [-6.146, -3.541, 16.717], [-3.82, 3.118, 16.555], [-6.929, 0.476, 16.502], [-3.82, -3.097, 17.445], [-0.784, -0.456, 17.446], [-4.607, 0.887, 17.353], [-1.542, 3.578, 17.442], [-6.16, 2.691, 18.107], [-3.084, 5.321, 18.288], [-5.384, -1.365, 18.17], [-2.288, 1.346, 18.158], [-6.862, 0.464, 19.1], [-3.874, 3.05, 19.182], [-6.146, -3.559, 19.236], [-3.11, -0.843, 19.191], [-3.839, -3.115, 20.192], [-0.793, -0.455, 20.218], [-4.595, 0.864, 20.305], [-1.518, 3.59, 20.143]]}}], "notes_on_the_results": {"notes": ["the search could add or remove atoms at the chemical potentials given, as if from a reservoir, and the interface energy includes what that gained; had the two crystals been their only source, with pure elements left over, the same cells would give 2.43 J/m², or less if those elements reacted in turn"]}, "run_times": ["structure search with the learned potential PET-MAD (173 atoms): 992 s on 16 vCPUs (AMD EPYC).", "r²SCAN relaxation in our DFT code (173 atoms): 128 s on 16 vCPUs (AMD EPYC).", "r²SCAN single point in our DFT code (173 atoms): 681 s on 16 vCPUs (AMD EPYC)."]}